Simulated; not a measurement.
{"formula": "YCu7O12", "space_group": "Im-3", "property": "surface energy and band edges", "of": {"face": "(1 1 0)", "terminations": ["half a plane of O, with 2 O at 0.71 Å and O at 0.86 Å beneath it as cut", "half a plane of O, with O at 0.87 Å beneath it as cut"]}, "method": {"name": "r²SCAN on a slab, with HSE06 for the band edges that are marked so", "program": "dft", "known_error": "Magnets with a gap are untested, and on ten faces of other crystals ionisation energies were on average 0.8 eV too low in r²SCAN and 0.4 eV off in HSE06, and up to 1.7 and 1.1 too low."}, "notes": ["The slab was started in the crystal's magnetic order, and no other was tried at the face.", "The band edges given are the crystal's own.", "The surface stress is rough: in our test on one face of a metal, it went from 0.8 to 1.9 N/m with the mesh and the thickness.", "The moments are sizes, for each element's outermost atoms, however deep those lie. Each is within a sphere whose radius is about 0.4 of its atom's shortest bond, so a change in that bond at the face changes the value by that alone.", "The cut leaves half of one plane on each side, and a face that ends in a whole plane can have very different values.", "The cut breaks 16.2 Cu–O (1.85 to 1.94 Å) and 5.4 Y–O (2.54 Å) bonds per nm², for the two new faces together.", "The slab's two sides differ, so its energy and stress are their means, and any pair of numbers is in the order of the terminations.", "The slab's atoms weren't shaken in DFT, so any distortion that orders the orbitals at the face may have been missed. In our tests with a U on six faces whose ions have a choice of orbitals, shaking lowered two surface energies, by 12 and 23%.", "The slab is bare and stoichiometric. A learned potential (PET-OMat) chose its cut and starting positions, from which r²SCAN relaxed it, with its middle held. A reconstruction may have been missed.", "The remaining notes are on the crystal's structure and ground state.", "r²SCAN can choose the wrong magnetic order, or give one to a crystal that really has none."], "caution": "Some of these results are doubtful; see the notes after them.", "structure": {"cell": {"a": 7.227}, "sites": [["Y", "2a", 0, 0, 0], ["Cu", "6b", 0, 0.5, 0.5], ["Cu", "8c", 0.25, 0.25, 0.25], ["O", "24g", 0, 0.1691, 0.3075]], "relaxed_in": "r²SCAN", "starting_structure": "a calculated one from the Materials Project", "slab": {"atoms": 120, "thickness_A": 15.3, "surface_cell": {"a": 7.23, "b": 10.22, "gamma": 90.0}}}, "values": {"mean_surface_energy_J_per_m2": 1.25, "ionisation_energy_eV": [6.58, 6.22], "electron_affinity_eV": [6.13, 5.77], "ionisation_energy_hse06_eV": [7.61, 6.92], "electron_affinity_hse06_eV": [5.72, 5.04], "work_function_eV": [6.27, 5.91], "mean_tensile_surface_stress_averaged_over_directions_N_per_m": 2.3, "outer_atoms_move_out_from_slab_middle_A": [{"O": {"least": 0.73, "greatest": 1.32}}, {"O": -0.15}], "moment_within_spheres_of_topmost_atoms_μB": [{"Cu": 0.02}, {"Cu": {"least": 0.01, "greatest": 0.64}}], "their_moment_within_spheres_in_the_crystal_μB": [{"Cu": {"least": 0, "greatest": 0.76}}, {"Cu": {"least": 0, "greatest": 0.76}}]}, "ground_state": {"method": "r²SCAN", "program": "dft", "energy_above_hull_meV_per_atom": 24, "magnetic_order": "antiferromagnetic"}, "notes_on_the_results": {"notes": ["Those differ slightly, which adds to the error of any difference between the runs, and can by itself fail a check.", "Relaxing forms new O–O bonds of 1.21 Å.", "It moves O atoms by up to 1.5 Å, so the values are of a face that has rearranged, and may no longer end as it was cut.", "The slab has next to no gap. That may be because its faces have states of their own or charge passes between them, but also because its d or f electrons have filled other orbitals than in the crystal, so all its values are doubtful.", "HSE06 was run on a mesh that is coarse for a slab with no gap, so its band edges are less sure.", "Another cut of this face gives 1.18 J/m², as the mean of its two sides.", "The remaining notes are on the crystal's structure and ground state.", "Without a U, the gap in r²SCAN of a compound with moments on an open d shell can be several times too narrow."]}, "run_times": {"this_property": ["The learned potential PET-OMat, first guess at the structure, which DFT may not use (40 atoms): 10 s on 4 vCPUs (AMD EPYC).", "The learned potential PET-OMat, screening and relaxations of candidate slabs, 5 runs: from 12 s (at most 96 atoms) to 3.2 min (at most 96 atoms, 2 faces) on 16 vCPUs (AMD EPYC), summing to 11 min.", "r²SCAN single point, 23 runs (spin-polarised): from 29 s (40 atoms, 84 k-points) to 40 min (120 atoms, 48 k-points, cell with vacuum) on 16 vCPUs, summing to 3.3 h.", "r²SCAN single point, 8 runs (spin-polarised, cell with vacuum): from 19 min (120 atoms, 48 k-points) to 85 min (240 atoms, 30 k-points) on 32 vCPUs, summing to 5.2 h.", "r²SCAN relaxation in a fixed cell, 14 runs (spin-polarised, cell with vacuum): from 2.9 min (80 atoms, 12 k-points, 5 steps) to 20 min (160 atoms, 6 k-points, 10 steps) on 16 vCPUs (AMD EPYC), summing to 2.7 h.", "r²SCAN relaxation in a fixed cell, 3 runs (12 k-points, spin-polarised, cell with vacuum): from 19 min (160 atoms, 10 steps) to 70 min (240 atoms, 11 steps) on 32 vCPUs, summing to 2.2 h.", "r²SCAN single point with band energies, 4 runs (spin-polarised): from 15 s (40 atoms, 54 k-points, bands at 1 k-point) to 23 min (120 atoms, 48 k-points, bands at 17 k-points, cell with vacuum) on 16 vCPUs (AMD EPYC), summing to 44 min.", "r²SCAN single point with band energies (40 atoms, 3×3×3 k-mesh, bands at 1 k-point, spin-polarised): 19 s on 4 vCPUs (AMD EPYC).", "r²SCAN single point with band energies, 2 runs (240 atoms, 30 k-points, bands at 14 k-points, spin-polarised, cell with vacuum): 60 to 71 min each on 32 vCPUs (Intel Xeon).", "HSE06 single point with band energies (40 atoms, 3×3×3 k-mesh, bands at 3 k-points, spin-polarised): 82 s on 32 vCPUs (AMD EPYC).", "HSE06 single point, 2 runs (80 atoms, 6 k-points, spin-polarised, cell with vacuum): 19 to 25 min each on 16 vCPUs (AMD EPYC).", "HSE06 single point, 2 runs (80 atoms, 9 k-points, spin-polarised, cell with vacuum): 12 min each on 32 vCPUs (AMD EPYC).", "r²SCAN single point, with its SCF unconverged (120 atoms, 12 k-points, spin-polarised, cell with vacuum): 50 min on 16 vCPUs (AMD EPYC).", "r²SCAN single point (120 atoms, 12 k-points, spin-polarised, cell with vacuum): 2.1 h on 32 vCPUs (AMD EPYC).", "Together these used 523 vCPU-hours.", "These runs were for 6 cuts of its faces together."]}}